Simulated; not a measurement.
{"formula": "GaN", "space_group": "P6_3mc", "property": "a dopant's or impurity's charge states, levels and formation energy", "of": {"defect": "interstitial Cl"}, "series": ["Guests between the atoms in GaN (P6_3mc)", "Cl between the atoms in different crystals"], "results": {"r²SCAN": {"method": {"name": "r²SCAN supercell at one k-point, searched from several starting structures in PBEsol, with more supplied afterwards, corrected for its size, and set against HSE06's band edges, with the energies of the states that are stable or nearly so from a larger supercell of 140 atoms", "program": "VASP 6.6.1 for the supercells and the alignment of the band edges, and our DFT code for the host's permittivities, gap in HSE06 and competing phases, with our own scripts for the search, the relaxations and the size correction", "known_error": "As it's run here, against 10 measured levels of interstitials (all in Si or Ge), this method was 0.08 eV off on average, or 7% of the gap (18% at worst), where guessing mid-gap is 27% off. Any that it didn't find in the gap (2) count as at its edge. That passed our mark. The tests of the method as it's run here weren't blind: the calculation, and our rules for which values count, were refined after results on those cases had been seen, though nothing was fitted to them. Formation energies were checked only for 8 interstitial 3d metals in Si, and were 0.43 eV (16%) from measured ones on average, and mostly too low.", "formation_energies": "They are VASP's, all lowered by 0.10 eV, which is our DFT code's difference from it on single points at a charge of +1, each with its own elements. That is because VASP's PAW files here are lighter. At a charge of +3 the shifted energy still lies about 0.17 eV above our DFT code's."}, "values": {"host_band_gap_in_HSE06_eV": 3.21, "stable_charges": [3, 2, 1, -1], "further_charges_may_be_stable": true, "transition_levels": [{"charges": "+3/+2", "above_valence_band_eV": 1.06, "below_conduction_band_eV": 2.16}, {"charges": "+2/+1", "above_valence_band_eV": 1.49, "below_conduction_band_eV": 1.72}, {"charges": "+1/-1", "above_valence_band_eV": 2.63, "below_conduction_band_eV": 0.58}], "formation_energy_with_fermi_level_at_valence_band_top_eV": {"+3": 3.46, "+2": 4.52, "+1": 6.0, "-1": 11.27}, "formation_energy_with_fermi_level_in_mid_gap_eV": 7.61, "growth_for_these_energies": {"favours_the_defect": "most", "chemical_potentials_from_elements_at_0_K_eV": {"Cl": -1.69}, "in_equilibrium_with": ["N₂ gas at 1000 K and 1 bar", "solid GaCl₂ (structure by analogy)"]}, "unpaired_electrons": {"+3": 2, "+2": 1, "+1": 0, "-1": 0}}, "bader_charges": {"method": "Bader's partition of r²SCAN's density in our DFT code, on VASP's structures and spins, in units of e. They are usually much smaller than formal charges.", "by_the_cell's_charge": {"+3": {"guest": -0.65, "nearest_neighbours": [{"element": "Ga", "count": 4, "mean_charge": 1.67, "in_the_perfect_crystal": 1.67}]}, "+2": {"guest": -0.66, "nearest_neighbours": [{"element": "Ga", "count": 4, "mean_charge": 1.65, "in_the_perfect_crystal": 1.67}]}, "+1": {"guest": -0.17, "nearest_neighbours": [{"element": "N", "count": 1, "mean_charge": -1.22, "in_the_perfect_crystal": -1.67}]}, "−1": {"guest": -0.74, "nearest_neighbours": [{"element": "Ga", "count": 3, "mean_charge": 1.67, "in_the_perfect_crystal": 1.67}, {"element": "N", "count": 1, "mean_charge": -1.64, "in_the_perfect_crystal": -1.67}]}}}, "second_code": {"method": "Our DFT code repeated the stable states in r²SCAN as single points on VASP's structures and spins, with its own PAW files and its own energies of the elements. It then searched each for a lower electronic state, with the spin free and the atoms held. The structures, the band edges, any change in a larger supercell and any hydrogen-like estimate are taken from the first calculation, so those aren't checked.", "levels_above_valence_band": {"(+3/+2)": {"VASP_eV": 1.06, "dft_eV": 1.09, "difference_as_percent_of_the_gap": 0.9}, "(+2/+1)": {"VASP_eV": 1.49, "dft_eV": 1.63, "difference_as_percent_of_the_gap": 4.3}, "(+1/−1)": {"VASP_eV": 2.63, "dft_eV": 2.61, "difference_as_percent_of_the_gap": -0.5}}, "formation_energy_from_the_elements_in_mid_gap": {"VASP_eV": 6.02, "dft_eV": 5.93, "difference_as_percent": -1.6}, "search_by_charge": {"+3": "It found no state more than 0.05 eV lower.", "+2": "It found no state more than 0.05 eV lower.", "+1": "It found no state more than 0.05 eV lower.", "−1": "It found no state more than 0.05 eV lower."}}}, "HSE06": {"method": {"name": "HSE06 supercell at one k-point, with the atoms relaxed from where r²SCAN left them after a search in PBEsol, and from the structures that were supplied afterwards, and corrected for its size, with r²SCAN's changes of energy in a larger supercell of 140 atoms", "program": "Our DFT code, after the semilocal runs in VASP 6.6.1, with our own scripts for the search, the relaxations and the size correction", "known_error": "As it's run here, against 9 measured levels of interstitials (all in Si or Ge), this method was 0.13 eV off on average, or 12% of the gap (28% at worst), where guessing mid-gap is 26% off. Any that it didn't find in the gap (2) count as at its edge. That missed our pass mark, since it lacked over a fifth of the levels. It gave no value for 1 more. The tests of the method as it's run here weren't blind: the calculation, and our rules for which values count, were refined after results on those cases had been seen, though nothing was fitted to them."}, "values": {"host_band_gap_eV": 3.21, "stable_charges": [3, 2, 1, -1], "further_charges_may_be_stable": true, "transition_levels": [{"charges": "+3/+2", "above_valence_band_eV": 1.02, "below_conduction_band_eV": 2.19}, {"charges": "+2/+1", "above_valence_band_eV": 1.61, "below_conduction_band_eV": 1.6}, {"charges": "+1/-1", "above_valence_band_eV": 2.63, "below_conduction_band_eV": 0.58}]}}, "DD-RSH-CAM": {"method": {"name": "DD-RSH-CAM supercell at one k-point, with the atoms relaxed from where r²SCAN left them after a search in PBEsol, and from the structures that were supplied afterwards, and corrected for its size, with r²SCAN's changes of energy in a larger supercell of 140 atoms", "program": "Our DFT code, after the semilocal runs in VASP 6.6.1, with our own scripts for the search, the relaxations and the size correction", "known_error": "As it's run here, against 9 measured levels of interstitials (all in Si or Ge), this method was 0.23 eV off on average, or 20% of the gap (54% at worst), and mostly too high, where guessing mid-gap is 26% off. Any that it didn't find in the gap (2) count as at its edge. That missed our pass mark, since it lacked over a fifth of the levels. It gave no value for 1 more. The tests of the method as it's run here weren't blind: the calculation, and our rules for which values count, were refined after results on those cases had been seen, though nothing was fitted to them."}, "values": {"host_band_gap_eV": 3.63, "stable_charges": [3, 2, 1, -1], "further_charges_may_be_stable": true, "transition_levels": [{"charges": "+3/+2", "above_valence_band_eV": 1.52, "below_conduction_band_eV": 2.12}, {"charges": "+2/+1", "above_valence_band_eV": 2.02, "below_conduction_band_eV": 1.62}, {"charges": "+1/-1", "above_valence_band_eV": 3.02}]}}}, "formation_energy_from_the_elements_in_mid_gap": {"about": "The guest comes from its element at 0 K, and any atom that it replaces returns to its own, so no compound limits their chemical potentials. The Fermi level is in the middle of HSE06's gap, and each method has its own lowest charge there. The elements have r²SCAN's structures and magnetic orders in each method, but for weak moments and moves worth under 0.05 eV, and any change that r²SCAN found in a larger supercell is added in each. Unless it's noted otherwise, the r²SCAN and rev-vdW-DF2 values are VASP's, shifted by our DFT code's difference from it on single points in r²SCAN. The HSE06 value comes from the same code and supercells as its levels, with no dispersion forces. The rev-vdW-DF2 value comes from single points in VASP on r²SCAN's structures and spins, at each charge within 0.5 eV of the lowest in r²SCAN. HSE06's and rev-vdW-DF2's formation energies haven't been checked against measurements. The charge in mid-gap is +1 in r²SCAN, +2 in HSE06, +1 in rev-vdW-DF2.", "r²SCAN": {"program": "VASP, shifted towards our DFT code", "charge": 1, "energy_eV": 5.93}, "HSE06": {"program": "our DFT code", "charge": 2, "energy_eV": 6.07, "by_charge_with_fermi_level_at_valence_band_top_eV": {"+3": 1.83, "+2": 2.85, "+1": 4.46, "−1": 9.73}}, "rev-vdW-DF2": {"program": "VASP, shifted towards our DFT code", "charge": 1, "energy_eV": 5.75}, "agreement": {"on_the_sign": "they agree", "spread_eV": 0.32, "spread_as_percent_of_the_mean_size": 5}}, "explaining_quantities": {"about": "These are for the first supercell, and the charges that came out stable, except those whose energy is only an estimate. Each functional relaxes from the last one's structure, and stops once it's predicted to gain under 8 meV more (16 in r²SCAN, after its first step), so distances may be a few hundredths of an Å off its own minimum, or still the last one's. One k-point can split bonds that should be equal, by as much as 6% for a soft centre in a narrow gap, and so a splitting of that size doesn't show a real distortion. A guest's move off its site may be false too. Orbitals are Kohn–Sham ones at the supercell's one k-point, which misses the band edges, and count from that functional's own valence-band top with no correction for the cell's charge, so they aren't transition levels. The nearest atoms needn't all be bonded.", "host_band_edges_on_r²SCAN's_structure_with_the_mean_potentials_aligned": {"r²SCAN": {"valence_band_top_eV": 0.0, "conduction_band_bottom_eV": 2.33}, "HSE06": {"valence_band_top_eV": -0.56, "conduction_band_bottom_eV": 2.65}}, "host_static_permittivity_in_r²SCAN_principal_values": [9.6, 9.6, 10.6], "r²SCAN": {"moments_and_shares": "within VASP's atomic spheres", "by_charge": {"+3": {"nearest_atoms_Å": {"Ga": [2.3, 2.32, 2.32, 2.44]}, "largest_move_of_a_host_atom_Å": 3.04, "the_cell's_moment_μB": 2, "moment_on_the_guest_μB": 0.01, "highest_filled_orbital": {"eV": -0.11, "percent_on_the_guest": 0}, "lowest_empty_orbital": {"eV": 1.52, "percent_on_the_guest": 0}}, "+2": {"no_atom_moved_in_this_functional": true, "nearest_atoms_Å": {"Ga": [2.32, 2.32, 2.38, 2.43]}, "largest_move_of_a_host_atom_Å": 2.92, "the_cell's_moment_μB": 1, "moment_on_the_guest_μB": 0.01, "highest_filled_orbital": {"eV": 1.04, "percent_on_the_guest": 0}, "lowest_empty_orbital": {"eV": 2.03, "percent_on_the_guest": 1}}, "+1": {"nearest_atoms_Å": {"N": [1.7, 2.33], "Ga": [2.18, 2.34]}, "largest_move_of_a_host_atom_Å": 1.01, "the_cell's_moment_μB": 0, "highest_filled_orbital": {"eV": -0.22, "percent_on_the_guest": 0}, "lowest_empty_orbital": {"eV": 3.29, "percent_on_the_guest": 1}}, "-1": {"nearest_atoms_Å": {"Ga": [2.09, 2.46, 2.46], "N": [2.37, 2.6, 2.6]}, "largest_move_of_a_host_atom_Å": 1.19, "the_cell's_moment_μB": 0, "highest_filled_orbital": {"eV": 1.23, "percent_on_the_guest": 19}, "lowest_empty_orbital": {"eV": 3.41, "percent_on_the_guest": 0}}}}, "HSE06": {"moments_and_shares": "Hirshfeld's and Voronoi's, in our DFT code", "by_charge": {"+3": {"nearest_atoms_Å": {"Ga": [2.3, 2.33, 2.33, 2.44]}, "largest_move_of_a_host_atom_Å": 3.04, "the_cell's_moment_μB": 2, "moment_on_the_guest_μB": 0.01, "highest_filled_orbital": {"eV": -0.11, "percent_on_the_guest": 0}, "lowest_empty_orbital": {"eV": 2.62, "percent_on_the_guest": 0}}, "+2": {"nearest_atoms_Å": {"Ga": [2.32, 2.32, 2.38, 2.43]}, "largest_move_of_a_host_atom_Å": 2.91, "the_cell's_moment_μB": 1, "moment_on_the_guest_μB": 0.01, "highest_filled_orbital": {"eV": 1.0, "percent_on_the_guest": 0}, "lowest_empty_orbital": {"eV": 3.02, "percent_on_the_guest": 2}}, "+1": {"nearest_atoms_Å": {"N": [1.68, 2.33], "Ga": [2.21, 2.32]}, "largest_move_of_a_host_atom_Å": 1.01, "the_cell's_moment_μB": 0, "highest_filled_orbital": {"eV": -0.27, "percent_on_the_guest": 0}, "lowest_empty_orbital": {"eV": 4.19, "percent_on_the_guest": 1}}, "-1": {"nearest_atoms_Å": {"Ga": [2.11, 2.44, 2.45], "N": [2.36, 2.6, 2.6]}, "largest_move_of_a_host_atom_Å": 1.19, "the_cell's_moment_μB": 0, "highest_filled_orbital": {"eV": 1.23, "percent_on_the_guest": 18}, "lowest_empty_orbital": {"eV": 4.3, "percent_on_the_guest": 1}}}}, "DD-RSH-CAM": {"moments_and_shares": "Hirshfeld's and Voronoi's, in our DFT code", "by_charge": {"+3": {"nearest_atoms_Å": {"Ga": [2.3, 2.33, 2.33, 2.45]}, "largest_move_of_a_host_atom_Å": 3.04, "the_cell's_moment_μB": 2, "moment_on_the_guest_μB": 0.01, "highest_filled_orbital": {"eV": -0.22, "percent_on_the_guest": 0}, "lowest_empty_orbital": {"eV": 3.46, "percent_on_the_guest": 0}}, "+2": {"nearest_atoms_Å": {"Ga": [2.32, 2.32, 2.38, 2.43]}, "largest_move_of_a_host_atom_Å": 2.91, "the_cell's_moment_μB": 1, "moment_on_the_guest_μB": 0.01, "highest_filled_orbital": {"eV": 1.09, "percent_on_the_guest": 0}, "lowest_empty_orbital": {"eV": 3.87, "percent_on_the_guest": 2}}, "+1": {"nearest_atoms_Å": {"N": [1.67, 2.33], "Ga": [2.21, 2.31]}, "largest_move_of_a_host_atom_Å": 1.01, "the_cell's_moment_μB": 0, "highest_filled_orbital": {"eV": -0.29, "percent_on_the_guest": 1}, "lowest_empty_orbital": {"eV": 4.72, "percent_on_the_guest": 1}}, "-1": {"nearest_atoms_Å": {"Ga": [2.11, 2.44, 2.44], "N": [2.36, 2.6, 2.6]}, "largest_move_of_a_host_atom_Å": 1.19, "the_cell's_moment_μB": 0, "highest_filled_orbital": {"eV": 1.24, "percent_on_the_guest": 19}, "lowest_empty_orbital": {"eV": 4.82, "percent_on_the_guest": 1}}}}}, "structure": {"host": {"relaxed_in": "r²SCAN", "relaxed_by": "our DFT code", "cell": {"a": 3.184, "c": 5.184}, "sites": [["Ga", "2b", "1/3", "2/3", 0], ["N", "2b", "1/3", "2/3", 0.3768]], "starting_structure": "a calculated one from the Materials Project"}, "defect_in_r²SCAN": {"supercell_vectors_Å": [[9.552, 0.0, 0.0], [4.776, 8.272, 0.0], [0.0, 0.0, 10.369]], "the_16_nearest_atoms_from_the_guest_by_charge_Å": {"+3": [["Ga", 1.92, 1.2, 0.41], ["Ga", -0.01, -2.17, 0.83], ["Ga", -1.87, 1.1, 0.83], ["Ga", -0.01, 0.0, -2.44], ["N", 1.53, 1.41, 2.25], ["N", -1.61, -2.72, 0.03], ["N", 0.0, -1.88, -2.57], ["N", -1.64, 0.94, -2.57], ["N", 1.59, -2.77, 0.05], ["N", -3.2, 0.01, 0.06], ["N", -1.6, 2.78, 0.04], ["N", 1.62, 0.95, -2.61], ["N", 3.22, -0.02, -0.02], ["N", -1.62, 0.92, 2.7], ["N", -0.04, -1.93, 2.7], ["N", 1.58, 2.93, -0.1]], "+2": [["Ga", -0.03, -2.15, 0.87], ["Ga", -1.85, 1.09, 0.88], ["Ga", 1.96, 1.23, 0.56], ["Ga", -0.03, 0.0, -2.43], ["N", 1.33, 1.41, 2.25], ["N", -0.03, -1.88, -2.53], ["N", -1.67, 0.95, -2.52], ["N", -1.63, -2.72, 0.07], ["N", 1.57, -2.77, 0.09], ["N", 1.59, 0.95, -2.6], ["N", -3.21, 0.02, 0.1], ["N", 3.21, -0.02, 0.01], ["N", -1.62, 2.78, 0.09], ["N", 1.56, 2.93, -0.07], ["N", -1.65, 0.92, 2.76], ["N", -0.06, -1.91, 2.74]], "+1": [["N", 0.55, 0.31, 1.57], ["Ga", 0.58, 0.33, -2.07], ["N", -1.16, -0.68, -1.91], ["Ga", -1.3, -0.76, 1.78], ["Ga", 0.5, 2.24, 1.69], ["Ga", 2.2, -0.7, 1.68], ["N", -2.72, 0.25, 0.91], ["N", -1.14, -2.49, 0.91], ["Ga", -2.67, 0.26, -1.08], ["Ga", -1.1, -2.46, -1.08], ["N", 0.52, 2.23, -1.87], ["N", 2.19, -0.68, -1.87], ["N", -1.08, 3.01, 0.89], ["N", 2.07, -2.45, 0.89], ["Ga", -1.07, 3.02, -1.08], ["Ga", 2.08, -2.45, -1.07]], "-1": [["Ga", -0.67, -0.39, -1.94], ["N", -0.76, -0.44, 2.21], ["Ga", -0.71, 1.45, 1.85], ["Ga", 0.91, -1.35, 1.85], ["N", -0.74, 1.62, -1.9], ["N", 1.03, -1.45, -1.89], ["Ga", 0.83, 2.33, -0.95], ["Ga", 2.44, -0.45, -0.95], ["N", 0.88, 2.39, 1.05], ["N", 2.51, -0.44, 1.05], ["N", -2.33, -1.34, -1.71], ["N", 2.47, 1.42, -1.55], ["Ga", -2.34, -1.35, 1.85], ["Ga", 2.47, 1.43, 1.63], ["Ga", -2.26, 2.33, -0.97], ["Ga", 0.89, -3.13, -0.97]]}}}, "notes": {"on all the methods": ["Charges from +3 to −1 were calculated, in a supercell of 72 atoms whose images lie 9.6 Å apart. There, at one mean-value k-point, away from Γ, VASP relaxed 52 defect structures with PBEsol, and then, with r²SCAN, the best at each charge that the defect held. A relaxation stops, often at its first step in the second functional, once it is predicted to gain under 4 meV more in the first or 8 meV in the second (16 after its first step), and that gain is counted. One that runs out of steps may have up to 50 meV left. The size correction (after Kumagai and Oba) uses a static permittivity of 9.6 to 10.6 by axis. Of the structures in PBEsol, 36 began from random places, at charges of +1, 0 and −1, and seven of these came to no usable end. Where PBEsol left other forms near the best there, the lowest few were relaxed in r²SCAN too. Last, four in PBEsol began from the best structure of a nearby charge. That stage found no clearly lower state that is counted. After all that, two more structures were supplied, since other runs of ours suggested a lower state or a further stable charge. At +3 and +2 there were two that we had reached by relaxations, at this charge or others, from a starting structure with the guest in a host atom's place and that atom beside it. Each was relaxed in r²SCAN in the first supercell and, if it was sound there, in the larger one, which decides. At +3 and +2 it gave the only state that the defect holds by itself in r²SCAN. This study's search in PBEsol hadn't reached +3 and +2. Each form that we had reached so was also tried in PBEsol at any nearby charge where it seemed promising, and only the best were supplied.", "But for what was supplied, only its likeliest places and some random ones were calculated, so a lower one may have been missed.", "A guest that takes a host atom's site, and leaves that atom between the others, can count as this defect too, but the search often misses such forms. The values aren't compared with those of the two as separate defects, which may cost less.", "At a charge of +3 and +2 it has in effect taken one N's site in the first supercell, so the atom without a site is the host's.", "Only the nearest neighbours are listed, so longer bonds may be left out.", "Every value leaves out spin–orbit coupling, which in r²SCAN hardly changes the host's gap.", "The host was relaxed with its symmetry kept. On a coarser k-mesh that both codes took, VASP's gap with the supercell's PAW files differs from our DFT code's in HSE06 by −0.009 eV (−0.3%), and in DD-RSH-CAM by −0.003 eV (−0.1%).", "DD-RSH-CAM's share of exact exchange comes from the electronic permittivity in r²SCAN, and wasn't made self-consistent. Fitted to the screening in the random-phase approximation on r²SCAN's bands, its inverse range is 1.44 Å⁻¹.", "The search can still miss a lower structure. In 91 settled defects of a random sample, twelve further random starting structures at each charge that they held lowered the least energy at some Fermi level by over 0.1 eV in 11, in r²SCAN's first supercell. The median of those falls was 0.4 eV (17% of the gap), and the largest 1.9 eV. Counting unstable charges too, 27 of 424 states fell by over 0.1 eV. This record's values include no such further random structures.", "To scale any error here, 0.1 eV is 3.1% of this crystal's gap in HSE06. The tests and other runs of ours that the methods' notes cite mostly used earlier builds of the programs."], "on r²SCAN": ["Aligned by the mean electrostatic potential, HSE06's valence-band top lies 0.56 eV below r²SCAN's, and its conduction-band bottom 0.32 eV above r²SCAN's, whose gap is 2.33 eV with the supercell's settings. Unless it is said below, a deep level stays put while those edges move, so its depth changes by that edge's shift.", "With r²SCAN, VASP also relaxed the states that are stable or nearly so in a larger supercell, of 140 atoms whose images lie 12.2 Å apart, and corrected them likewise. That changed their energies by −0.29 eV at +3, −0.29 eV at +2, −0.02 eV at +1, +0.04 eV at 0, +0.04 eV at 0 with the electron trapped and +0.14 eV at −1. The results include those changes, while the structures are the first cell's. Any other charge takes the change of the nearest one that was repeated without a trapped carrier. Counting from the valence-band top, the first cell alone gave (+3/+2) at 1.06 eV; (+2/+1) at 1.22 eV; (+1/−1) at 2.55 eV. A still larger cell might move (+2/+1) by up to as much again, either way.", "The level (+1/−1) takes more than one electron at once, but there the charge 0 lies 0.02 eV higher with its electron self-trapped (and its self-interaction taken out), so near that a negative U isn't shown.", "At a charge of −1, it has 3 Ga at 2.09 to 2.46 Å and 1 N at 2.37 Å, and one N atom has moved 1.2 Å away from it. At a charge of +1, it has 1 N at 1.70 Å, and one Ga atom has moved 1.0 Å away from it. At a charge of +2, with one unpaired electron and 73% of the atoms' spin on two N, it has 4 Ga at 2.32 to 2.43 Å, and one N atom has moved 2.9 Å away from it, and two N have formed a bond of 1.35 Å. At a charge of +3, with two unpaired electrons and 70% of the atoms' spin on two N, it has 4 Ga at 2.30 to 2.44 Å, and one N atom has moved 3.0 Å away from it, and two N have formed a bond of 1.28 Å.", "From its element at 0 K, whatever else that would form, it costs 1.69 eV less.", "The study stops at a charge of +3, though the defect may have more electrons to lose. So a level may be missing, and the formation energy too high where the Fermi level is low.", "These further numbers aren't settled. The distortion that traps the electron costs 1.49 eV, so that its light would peak at 1.16 eV.", "With the Fermi level at the valence-band top, the formation energy is 8.66 eV at a charge of 0. By these runs that charge is never stable.", "Cl₂ and N₂ are taken as no richer than at 1000 K and 1 bar, and all else is at 0 K.", "The size correction reaches 2.3 eV in the first supercell, so the energy at a charge of +3 is less sure. HSE06 often makes so wide a gap too narrow, by a few tenths of an eV or, in the widest, by over 2 eV, so levels may lie further from one edge or both than is given, and one just inside the true gap may be missed. The edges' error also passes into the formation energies of charged states, and of those with a shallow or localised carrier.", "The chemical potentials rest on energies at 0 K in r²SCAN, by our DFT code, of the elements, the host and any competing phases, each relaxed within its symmetry and searched for lower magnetic states in small cells. Those phases were picked from lists of known and predicted crystals by earlier calculations and learned potentials' estimates, so one may have been missed. Unmeasured cells that seem to be only the host with a little of the guest weren't counted."], "on HSE06": ["Our DFT code then relaxed the perfect cell and six of the defect's structures in HSE06, on the same lattice. The perfect cell's atoms hardly moved. The valence-band top and the gap of 3.21 eV are HSE06's by our DFT code for the crystal's own cell, whose atoms were relaxed likewise, but on a k-mesh and with its symmetry kept. That hardly changed the gap.", "At each structure's end our DFT code searched for a lower electronic state, with the net spin free. The atoms were held in that search, so it can miss a state that is lower only once they have moved. For the states that count it found none more than 0.03 eV lower.", "Last, this hybrid relaxed the defect straight from each supplied structure. At +3 and +2 that gave the state that counts, whose gain on relaxing is from there.", "With r²SCAN, VASP also relaxed the states that are stable or nearly so in a larger supercell, of 140 atoms whose images lie 12.2 Å apart, and corrected them likewise. That changed their energies by −0.29 eV at +3, −0.29 eV at +2, −0.02 eV at +1, +0.04 eV at 0 and +0.14 eV at −1. HSE06 wasn't run in that cell, and its energies at those charges are given the same changes. A still larger cell might move a level by up to as much again, either way. Any other charge takes the change of the nearest one that was repeated without a trapped carrier. Where its own electron is spread and not trapped, that state takes the change of the one without it.", "As the Fermi level rises through the gap, the defect's charge goes from +3 to +2, then +1, then −1. (+3/+2) lies 1.02 eV above the valence-band top and 2.19 eV below the conduction-band bottom. (+2/+1) lies 1.61 eV above the valence-band top and 1.60 eV below the conduction-band bottom. (+1/−1) lies 2.63 eV above the valence-band top and 0.58 eV below the conduction-band bottom. It takes more than one electron at once (negative U), and there the charge 0 lies 0.22 eV higher.", "Counting from the valence-band top, the study from r²SCAN's energies, in the same gap, has (+3/+2) at 1.06 eV; (+2/+1) at 1.49 eV; (+1/−1) at 2.63 eV.", "At a charge of −1, it has 3 Ga at 2.11 to 2.45 Å and 1 N at 2.36 Å, and one N atom has moved 1.2 Å away from it. At a charge of +1, it has 1 N at 1.68 Å, and one Ga atom has moved 1.0 Å away from it. At a charge of +2, with one unpaired electron and 72% of the atoms' spin on two N, it has 4 Ga at 2.32 to 2.43 Å, and one N atom has moved 2.9 Å away from it, and two N have formed a bond of 1.34 Å. At a charge of +3, with two unpaired electrons and 71% of the atoms' spin on two N, it has 4 Ga at 2.30 to 2.44 Å, and one N atom has moved 3.0 Å away from it, and two N have formed a bond of 1.25 Å.", "The defect's own relaxation in HSE06 gained 0.04 eV at +3, 0.02 eV at +2, 0.02 eV at +1, 0.01 eV at 0 and 0.02 eV at −1.", "The following capture's numbers are only for information, and aren't settled, since one of its two states isn't counted as stable. At a charge of −1 the defect can capture a hole from the valence-band top, which frees 2.41 eV. The atoms then move, by 2.0 amu^½ Å in mass-weighted distance, and give 0.91 eV to phonons, so the emission peaks at 1.50 eV. Of that relaxation, 0.15 eV is the correction for the cell's size, mostly for the ions' polarisation beyond it. The motion and its forces are only those within the cell. By the forces that set off that motion, the phonons' mean energy is 60 meV, and so the Huang–Rhys factor is 15. That makes the band 0.55 eV wide at half its height in the cold, and 0.61 eV at 300 K. The two states' parabolas cross 0.62 eV up, which is the classical barrier to capture without light. Any error in HSE06's gap passes into these energies. This capture is at the level (0/−1), 2.41 eV above the valence-band top and 0.80 eV below the conduction-band bottom. That isn't among the levels above, since the state at a charge of 0 misses being stable by 0.22 eV where it comes nearest. In that state, with one unpaired electron and 69% of the atoms' spin on one N and one Cl, it has 1 N at 2.10 Å and 3 Ga at 2.15 to 2.44 Å, and one N atom has moved 1.1 Å away from it.", "The study stops at a charge of +3, though the defect may have more electrons to lose. So a level may be missing where the Fermi level is low.", "HSE06 often makes so wide a gap too narrow, by a few tenths of an eV or, in the widest, by over 2 eV, so levels may lie further from one edge or both than is given, and one just inside the true gap may be missed.", "The search can miss holes that are trapped on separate anions, and the hybrid was given a further start for them only where its notes say so, on one choice of atoms. So a state with several holes may lie lower than any here, by some tenths of an eV or more, which would move or add levels on the valence band's side."], "on DD-RSH-CAM": ["Our DFT code then relaxed the perfect cell and six of the defect's structures in DD-RSH-CAM, on the same lattice. The perfect cell's atoms hardly moved. The valence-band top and the gap of 3.63 eV are DD-RSH-CAM's by our DFT code for the crystal's own cell, whose atoms were relaxed likewise, but on a k-mesh and with its symmetry kept. That hardly changed the gap. DD-RSH-CAM's share of exact exchange falls from 100% at short range to 18% at long range, which is the inverse of the crystal's electronic permittivity, and is half way between at 0.3 Å.", "At each structure's end our DFT code searched for a lower electronic state, with the net spin free. The atoms were held in that search, so it can miss a state that is lower only once they have moved. For the states that count it found none more than 0.03 eV lower.", "Last, this hybrid relaxed the defect straight from each supplied structure. At +3 and +2 that gave the state that counts, whose gain on relaxing is from there.", "With r²SCAN, VASP also relaxed the states that are stable or nearly so in a larger supercell, of 140 atoms whose images lie 12.2 Å apart, and corrected them likewise. That changed their energies by −0.29 eV at +3, −0.29 eV at +2, −0.02 eV at +1, +0.04 eV at 0 and +0.14 eV at −1. DD-RSH-CAM wasn't run in that cell, and its energies at those charges are given the same changes. A still larger cell might move a level by up to as much again, either way. Any other charge takes the change of the nearest one that was repeated without a trapped carrier. Where its own electron is spread and not trapped, that state takes the change of the one without it.", "As the Fermi level rises through the gap, the defect's charge goes from +3 to +2, then +1, then −1. (+3/+2) lies 1.52 eV above the valence-band top and 2.12 eV below the conduction-band bottom. (+2/+1) lies 2.02 eV above the valence-band top and 1.62 eV below the conduction-band bottom. (+1/−1) lies 3.02 eV above the valence-band top and 0.62 eV below the conduction-band bottom. It takes more than one electron at once (negative U), and there the charge 0 lies 0.17 eV higher.", "Counting from the valence-band top, the study from r²SCAN's energies, in HSE06's gap of 3.2 eV, has (+3/+2) at 1.06 eV; (+2/+1) at 1.49 eV; (+1/−1) at 2.63 eV. That puts (+3/+2) 2.15 eV, (+2/+1) 1.72 eV and (+1/−1) 0.58 eV below HSE06's conduction-band bottom.", "At a charge of −1, it has 3 Ga at 2.11 to 2.44 Å and 1 N at 2.36 Å, and one N atom has moved 1.2 Å away from it. At a charge of +1, it has 1 N at 1.67 Å, and one Ga atom has moved 1.0 Å away from it. At a charge of +2, with one unpaired electron and 75% of the atoms' spin on two N, it has 4 Ga at 2.32 to 2.43 Å, and one N atom has moved 2.9 Å away from it, and two N have formed a bond of 1.34 Å. At a charge of +3, with two unpaired electrons and 73% of the atoms' spin on two N, it has 4 Ga at 2.30 to 2.45 Å, and one N atom has moved 3.0 Å away from it, and two N have formed a bond of 1.25 Å.", "The defect's own relaxation in DD-RSH-CAM gained 0.05 eV at +3, 0.02 eV at +2, 0.03 eV at +1, 0.02 eV at 0 and 0.02 eV at −1.", "The following capture's numbers are only for information, and aren't settled, since one of its two states isn't counted as stable. At a charge of −1 the defect can capture a hole from the valence-band top, which frees 2.85 eV. The atoms then move, by 2.1 amu^½ Å in mass-weighted distance, and give 0.99 eV to phonons, so the emission peaks at 1.86 eV. Of that relaxation, 0.16 eV is the correction for the cell's size, mostly for the ions' polarisation beyond it. The motion and its forces are only those within the cell. By the forces that set off that motion, the phonons' mean energy is 62 meV, and so the Huang–Rhys factor is 16. That makes the band 0.58 eV wide at half its height in the cold, and 0.64 eV at 300 K. The two states' parabolas cross 0.88 eV up, which is the classical barrier to capture without light. Any error in DD-RSH-CAM's gap passes into these energies. This capture is at the level (0/−1), 2.85 eV above the valence-band top and 0.78 eV below the conduction-band bottom. That isn't among the levels above, since the state at a charge of 0 misses being stable by 0.17 eV where it comes nearest. In that state, with one unpaired electron and 51% of the atoms' spin on one N, it has 1 N at 2.10 Å and 3 Ga at 2.15 to 2.43 Å, and one N atom has moved 1.1 Å away from it.", "The study stops at a charge of +3, though the defect may have more electrons to lose. So a level may be missing where the Fermi level is low.", "The search can miss holes that are trapped on separate anions, and the hybrid was given a further start for them only where its notes say so, on one choice of atoms. So a state with several holes may lie lower than any here, by some tenths of an eV or more, which would move or add levels on the valence band's side."]}, "run_times": ["HSE06 single point, with a search for lower states, in our DFT code (72 atoms): 183 s on 8 vCPUs (AMD EPYC).", "HSE06 relaxation, with a search for lower states, in our DFT code (72 atoms): 93 s on 8 vCPUs (AMD EPYC).", "HSE06 band edges of the host in our DFT code (4 atoms): 6 s on 16 vCPUs (AMD EPYC).", "HSE06 relaxation of the host's own cell in our DFT code (4 atoms): 14 s on 8 vCPUs (Intel Xeon).", "HSE06 band edges of the host in our DFT code (4 atoms): 13 s on 8 vCPUs (AMD EPYC).", "HSE06 relaxation, with a search for lower states, in our DFT code, 4 runs (73 atoms): 14 to 16 s each on one H200.", "DD-RSH-CAM single point, with a search for lower states, in our DFT code (72 atoms): 326 s on 8 vCPUs (AMD EPYC).", "DD-RSH-CAM relaxation, with a search for lower states, in our DFT code (72 atoms): 157 s on 8 vCPUs (AMD EPYC).", "DD-RSH-CAM band edges of the host in our DFT code (4 atoms): 7 s on 16 vCPUs (AMD EPYC).", "DD-RSH-CAM relaxation of the host's own cell in our DFT code (4 atoms): 15 s on 8 vCPUs (AMD EPYC).", "DD-RSH-CAM band edges of the host in our DFT code (4 atoms): 21 s on 8 vCPUs (Intel Xeon).", "DD-RSH-CAM relaxation, with a search for lower states, in our DFT code, 4 runs (73 atoms): 19 to 27 s each on one H200.", "HSE06 relaxation, with a search for lower states, in our DFT code, 2 runs (73 atoms): 23 to 28 s each on one H100.", "HSE06 single point, with a search for lower states, in our DFT code (73 atoms): 14 s on one H200.", "DD-RSH-CAM relaxation, with a search for lower states, in our DFT code, 2 runs (73 atoms): 28 to 44 s each on one H100.", "DD-RSH-CAM single point, with a search for lower states, in our DFT code (73 atoms): 24 s on one H200.", "HSE06 single point of a reference in our DFT code (2 atoms): 6 s on 8 vCPUs (AMD EPYC).", "r²SCAN single point, with a search for lower states, in our DFT code, 5 runs (72 to 73 atoms): 39 to 189 s each on 8 vCPUs (AMD EPYC, Intel Xeon).", "r²SCAN single point of a reference in our DFT code (2 atoms): 5 s on 8 vCPUs (AMD EPYC)."]}